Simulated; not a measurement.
{"formula": "Pt3BBi", "space_group": "C2/m", "property": "Bader charges", "method": {"name": "r²SCAN, with Bader's analysis of the density", "program": "our DFT code", "known_error": "In our tests on over 100 crystals, our DFT code's and VASP's mean charges of an element differed by 0.01 e in the median, and by about 0.3 e at most, in perchlorates, where our DFT code's match a calculation with all the electrons."}, "notes": ["A Bader charge is not an oxidation state: in a salt it's usually smaller, and in an alloy it also counts how the atoms share the space.", "Our own script averages the atoms' charges, and gives any maximum of the density on a bond between two like atoms of a non-metal or metalloid to those atoms.", "Electrons between the atoms, as in an electride, count as an atom's unless the density has a maximum there.", "The values leave out spin–orbit coupling."], "values": {"mean_charges_e": {"Pt": -0.41, "B": 0.44, "Bi": 0.79}, "mean_basin_volumes_Å3": {"Pt": 18.5, "B": 6.3, "Bi": 20.0}}, "structure": {"cell": {"a": 10.67, "b": 5.679, "c": 6.003, "beta": 115.91}, "sites": [["Pt", "4i", 0.0584, 0, 0.2552], ["Pt", "8j", 0.1891, 0.2473, 0.7452], ["B", "4i", 0.1601, 0, 0.0045], ["Bi", "4i", 0.421, 0, 0.7084]], "relaxed_in": "r²SCAN", "starting_structure": "a calculated one from the Alexandria database"}, "ground_state": {"method": "r²SCAN", "program": "our DFT code", "energy_above_hull_meV_per_atom": 74, "magnetic_order": "none"}, "run_times": {"this_property": ["Our DFT code, r²SCAN single point with Bader charges (10 atoms, 576 k-points): 18 s on 16 vCPUs (AMD EPYC)."]}}